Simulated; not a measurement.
{"reaction": "HfH(OMe)3 → HfH(OMe)2 + OMe", "what": "Loss of OMe from hydridotrimethoxohafnium as a radical, in the gas", "ligands": {"OMe": "methoxo"}, "about": "Each species is calculated as one uncharged molecule in vacuum, in its lowest form found, whatever its form in a real solid, liquid or vapour. Molecules are chosen to fill series, and some have never been made.", "series": ["Loss of OMe from MH(OMe)3 as a radical, in the gas", "Loss of X from HfHX3 as a radical, in the gas", "Loss of OMe from Hf(OMe)3Z as a radical, in the gas"], "method": {"program": "The DFT code, in Gaussian basis sets, with all electrons and scalar relativity (X2C).", "structures": "Shapes, conformers and spins were searched with the learned potential OrbMol-v2. The lowest few of each spin were then relaxed in PBE0-D3(BJ), which also gave the harmonic vibrations. That used x2c-TZVPPall on C and H, and the energies' basis on other atoms.", "energies": "Single points on those structures, each with a search for lower electronic states, in x2c-TZVPPall (quadruple zeta from K on) with added diffuse functions, and with no counterpoise correction. Open shells are unrestricted, and so is a singlet where that lowers it. Each species has the spin that is lowest in ωB97M-V, which is the main method. ωB97M(2) is a double hybrid. Its second-order term can fail badly for a partly filled d shell, above all in the first row.", "CCSD(T)": "On restricted Hartree–Fock orbitals, in x2c-TZVPPall, plus MP2's change on going to x2c-QZVPPall with added diffuse functions. Hf to Hg instead have cc-pwCVTZ-PP and cc-pwCVQZ-PP, with core potentials. The valence is correlated, with any shells just under it, and the rest is frozen. It isn't extrapolated to a complete basis.", "thermal_terms": "An ideal gas at 1 bar, of rigid rotors with PBE0-D3(BJ)'s unscaled harmonic vibrations. The entropy of modes under about 100 cm⁻¹ is damped by Grimme's formula. Only one conformer counts, so entropies and free energies of floppy molecules are rough. All the methods share these terms, and the spin–orbit shift.", "charges_and_bond_orders": "Intrinsic charges and spin populations come from the DFT code's own form of intrinsic atomic orbitals, and bond orders are Wiberg–Mayer indices in similar orbitals.", "spin_orbit_coupling": "Its shift is that of self-consistent two-component PBE0, in a triple-zeta basis with spin–orbit core potentials on heavy atoms. A light degenerate radical has its first-order lowering instead, and a free F, Cl or Br atom has its hydride's shift plus that lowering (an atom's from the DFT code's built-in PBE atom)."}, "check_against_measurements": "This reaction counts as unchecked, as the check had too few cases like it. On 30 measured transition metals' bond enthalpies (nearly all to F, Cl or methyl, and none of them to Zr or Hf), ωB97M-V is off by a mean of 18 kJ/mol (4.8%), and passes the marks that were set beforehand.", "check_of_the_search": "Of 139 random reactions that were searched again, with 2.5 times the effort and other random starts, 0 of 263 species and 2 of 32 saddles came out over 4 kJ/mol lower. The largest fall in a barrier was 41 kJ/mol (13%). The reaction enthalpies moved by a mean of 0.1 kJ/mol (0.04%). That leaves out 1 whose repeat hadn't ended.", "products_less_reactants": {"enthalpy_at_298_K_kJ_per_mol": {"ωB97M-V": 514.4, "PBE0-D3(BJ)": 496.1, "r²SCAN-D4": 494.5, "ωB97M(2)": 521.5, "CCSD(T)": 531.4}, "agreement": "The 5 values agree on its sign. They span 37 kJ/mol, or 7% of ωB97M-V's.", "its_parts_kJ_per_mol": {"ωB97M-V electronic energy": 530.6, "spin–orbit shift": -1.4, "PBE0-D3(BJ) zero-point energy": -16.7, "heating to 298 K": 1.9}, "PBE0-D3(BJ)_entropy_at_298_K_J_per_mol_K": 175, "ωB97M-V_Gibbs_energy_at_1_bar_kJ_per_mol": {"298 K": 462, "500 K": 424, "700 K": 386}, "D3(BJ)_dispersion's_part_of_PBE0's_value_kJ_per_mol": 6.2}, "the_broken_bond_in_PBE0-D3(BJ)": {"ligand": "OMe", "distances_Å": {"Hf–O": 1.904}, "bond_order": 1.02, "relaxed_force_constant_N_per_m": 418, "ligand's_intrinsic_charge_e": -0.36, "ligand's_Bader_charge_e": -0.66, "electronic_energy_to_part_the_unrelaxed_fragments_kJ_per_mol": 532, "their_relaxation_afterwards_kJ_per_mol": {"the rest": -16, "the ligand": -4}}, "ceilings_on_the_rate": {"method": "A rough ceiling, as no path was searched: the equilibrium constant, times the rate at which the two products would rejoin if every collision of hard spheres 5 Å across did so, and at most kT/h. A barrier to rejoining, a change of spin or the need to line up makes the real rate lower, perhaps by powers of ten. It's the forward rate alone, in the high-pressure limit, so a small molecule at a reactor's pressure can be far slower, and a surface far faster. The rates aren't checked against measurements, and an error of 10 kJ/mol changes one 8-fold at 300 °C. The methods share their entropies, whose error can be tenfold too, and isn't in the spread.", "200 °C": {"log10_of_the_rate_per_s": {"ωB97M-V": -37.5, "PBE0-D3(BJ)": -35.5, "r²SCAN-D4": -35.3, "ωB97M(2)": -38.3, "CCSD(T)": -39.4}, "spread_across_methods_in_powers_of_ten": 4.1, "in_ωB97M-V": {"set_by": "the products' parting", "ΔH_kJ_per_mol": 513, "log10_of_the_prefactor_of_exp(−ΔH/RT)_per_s": 19.2}}, "300 °C": {"log10_of_the_rate_per_s": {"ωB97M-V": -27.5, "PBE0-D3(BJ)": -25.9, "r²SCAN-D4": -25.7, "ωB97M(2)": -28.2, "CCSD(T)": -29.1}, "spread_across_methods_in_powers_of_ten": 3.4, "in_ωB97M-V": {"set_by": "the products' parting", "ΔH_kJ_per_mol": 513, "log10_of_the_prefactor_of_exp(−ΔH/RT)_per_s": 19.2}}, "400 °C": {"log10_of_the_rate_per_s": {"ωB97M-V": -20.5, "PBE0-D3(BJ)": -19.1, "r²SCAN-D4": -19.0, "ωB97M(2)": -21.1, "CCSD(T)": -21.9}, "spread_across_methods_in_powers_of_ten": 2.9, "in_ωB97M-V": {"set_by": "the products' parting", "ΔH_kJ_per_mol": 512, "log10_of_the_prefactor_of_exp(−ΔH/RT)_per_s": 19.2}}}, "species": [{"species": "HfH(OMe)3", "name": "hydridotrimethoxohafnium", "formula": "C3H10HfO3", "spin": "singlet", "starts_relaxed": {"by the learned potential": 32, "by DFT, until clearly higher": 1}, "in_PBE0-D3(BJ)": {"bonds_to_the_centre": [{"ligand": "H", "count": 1, "distances_Å": {"Hf–H": 1.851}, "bond_order": 0.82, "relaxed_force_constant_N_per_m": 164, "ligand's_intrinsic_charge_e": -0.36}, {"ligand": "OMe", "count": 3, "distances_Å": {"Hf–O": 1.904}, "bond_order": 1.02, "relaxed_force_constant_N_per_m": 418, "ligand's_intrinsic_charge_e": -0.36}], "angles_degrees": {"H–Hf–O": [105], "O–Hf–O": [113]}, "centre's_charge_e": {"intrinsic": 1.45, "Bader": 2.54}, "dipole_moment_D": 2.69, "highest_filled_level_eV": -7.58, "orbital_gap_eV": 7.27, "zero_point_energy_kJ_per_mol": 342.3, "entropy_at_298_K_J_per_mol_K": 470, "strongest_harmonic_infrared_bands_[cm⁻¹,km/mol]": [[576, 304], [1221, 1328], [1696, 309], [3013, 320], [3082, 204]], "atoms_Å": "Hf 0.000 0.000 0.000; H -0.645 -1.471 -0.921; C 1.922 -1.091 2.434; O 1.100 -0.710 1.383; H 2.919 -0.651 2.329; H 1.503 -0.771 3.393; H 2.029 -2.180 2.454; C -2.576 1.659 1.191; O -1.543 0.902 0.658; H -2.684 2.606 0.652; H -2.390 1.884 2.247; H -3.521 1.114 1.119; C 1.710 1.853 -2.109; O 0.972 1.016 -1.285; H 2.730 1.973 -1.730; H 1.768 1.435 -3.118; H 1.248 2.843 -2.174"}}, {"species": "HfH(OMe)2", "name": "hydridodimethoxohafnium", "formula": "C2H7HfO2", "spin": "doublet", "⟨S²⟩_in_ωB97M-V": 0.751, "starts_relaxed": {"by the learned potential": 32, "by DFT, until clearly higher": 1}, "in_PBE0-D3(BJ)": {"bonds_to_the_centre": [{"ligand": "H", "count": 1, "distances_Å": {"Hf–H": 1.872}, "bond_order": 0.77, "relaxed_force_constant_N_per_m": 151, "ligand's_intrinsic_charge_e": -0.41}, {"ligand": "OMe", "count": 2, "distances_Å": {"Hf–O": 1.898}, "bond_order": 1.06, "relaxed_force_constant_N_per_m": 415, "ligand's_intrinsic_charge_e": -0.35}], "angles_degrees": {"H–Hf–O": [116], "O–Hf–O": [126]}, "centre's_charge_e": {"intrinsic": 1.11, "Bader": 1.95}, "centre's_intrinsic_spin_population": 1.02, "dipole_moment_D": 2.68, "highest_filled_level_eV": -4.67, "orbital_gap_eV": 3.35, "zero_point_energy_kJ_per_mol": 230.1, "entropy_at_298_K_J_per_mol_K": 411, "strongest_harmonic_infrared_bands_[cm⁻¹,km/mol]": [[561, 131], [1213, 670], [1246, 227], [1642, 334], [3019, 188]], "atoms_Å": "Hf 0.000 0.000 0.000; H -0.254 1.559 1.005; C 2.950 -1.429 -0.065; O 1.756 -0.719 -0.008; H 2.852 -2.309 -0.706; H 3.747 -0.797 -0.466; H 3.244 -1.761 0.935; C -2.597 -1.718 -1.025; O -1.570 -0.891 -0.583; H -3.160 -2.113 -0.175; H -3.286 -1.157 -1.664; H -2.201 -2.560 -1.600"}}, {"species": "OMe", "name": "methoxyl radical", "formula": "CH3O", "smiles": "C[O]", "spin": "doublet", "⟨S²⟩_in_ωB97M-V": 0.754}], "run_times": ["search over shapes, conformers and spins, with the learned potential OrbMol-v2, 3 runs (5 to 17 atoms): 16 to 103 s each on 4 vCPUs (AMD EPYC).", "PBE0-D3(BJ) relaxations and vibrations, in the DFT code, 2 runs (12 to 17 atoms): 128 to 311 s each on 8 vCPUs (AMD EPYC).", "single points in four functionals, with PBE0's charges and bond orders, in the DFT code, 2 runs (12 to 17 atoms): 82 to 166 s each on 8 vCPUs (AMD EPYC).", "PBE0-D3(BJ) relaxations and vibrations, in the DFT code (5 atoms): 26 s on 4 vCPUs (AMD EPYC).", "single points in four functionals, with PBE0's charges and bond orders, in the DFT code (5 atoms): 17 s on 4 vCPUs (AMD EPYC).", "PBE0 single points without and with spin–orbit coupling, in the DFT code (17 atoms): 7 s on 8 vCPUs (AMD EPYC).", "CCSD(T) in a triple-zeta basis, and MP2 in a quadruple-zeta one, in the DFT code, 2 runs (12 to 17 atoms): 307 to 519 s each on 16 vCPUs (AMD EPYC).", "PBE0 single points without and with spin–orbit coupling, in the DFT code, 2 runs (5 to 12 atoms): 7 to 61 s each on 4 vCPUs (AMD EPYC).", "CCSD(T) in a triple-zeta basis, and MP2 in a quadruple-zeta one, in the DFT code (5 atoms): 16 s on 4 vCPUs (AMD EPYC).", "PBE0-D3(BJ) single points of the two unrelaxed fragments, in the DFT code (12 atoms): 21 s on 4 vCPUs (AMD EPYC)."]}